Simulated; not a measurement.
{"film": "amorphous InGaZnO₄ (cooled at 270 K/ps)", "defect": "one added Cl", "series": "Added Cl atoms in amorphous InGaZnO₄ (cooled at 270 K/ps), from site to site", "method": "Plane-wave PAW DFT in our DFT code, at the one k-point (¼, ¼, ¼) and at the film's own fixed lattice. r²SCAN found the structures, with the middle of a smooth cutoff at 330 eV in the searches and then at 540 eV. HSE06, DD-PBE0 and HISS are single points at those structures, at 510 eV. DD-PBE0 has 1/ε∞ = 0.279 of exact exchange, by the film's calculated ε∞, and HISS is a double range-separated hybrid. An even number of electrons was relaxed without spin, and then tested for a lower magnetic state in r²SCAN, but not in the hybrids. \"HSE06, relaxed\" is no single point, but has each structure converged again in HSE06. At each charge DFT relaxed starting structures about the site. Where a first round of those gave a form of the wanted sort, with an even number of electrons, a learned potential proposed more. The lowest form of that sort was taken, which needn't be the lowest in the cell. Where hops were searched, it then settled, step by step, into any lower minimum that it reaches with its charge kept, either over less than 0.2 eV or, if that minimum is no hop away, by a way no higher than its lowest hop. The film wasn't annealed about it. Only the ion Cl⁻ was searched, between the film's atoms or in the place of an O that it pushes out. The first starts lay within about 3.5 Å of the chosen O, and were followed wherever they relaxed to. A formation energy has the Fermi level at the same method's conduction edge, counts Cl from ½Cl₂ at rest, and has Kumagai and Oba's correction for a charge's images. The edges are from a 2×2×2 mesh through Γ. Electrons that spread over more than a quarter of the atoms are the band's, and give no value. Atoms' charges and spins, lengths and harmonic wavenumbers are r²SCAN's, the last with all but the defect's own atoms held. A free energy adds the ideal gases, those atoms' modes and an O₂'s spin states, less the chosen O's three modes for each O of the film that those atoms include or replace, and no other change in the film's vibrations or edges. To see whether the glass itself had relaxed, each of r²SCAN's forms was undone and relaxed, which can miss a gain. A form one hop away wasn't, and may include one. It's the end of a hop that was recorded, and others may end lower. In, Ga and Zn count as bonded to O, F or N within 2.65, 2.35 and 2.5 Å, and to Cl within 0.35 more. Two anions are bonded within 2.1 Å, or 2.3 with Cl. A metal's count of O leaves out an added O₂. Its bond to O is broken or made if it passes that length by 0.15 Å on both sides. Coordinates are in Å from the middle of the defect's anions, or from the O that has most of a lone hole, as are a form's distances to the chosen site and to other forms. The film's change leaves out any atom that is added or taken out, with its bonds.", "film's_making": "The film is modelled by 8 cubic, periodic and stoichiometric cells of 168 atoms, with no surface and no hydrogen of their own. A learned potential cooled each from a melt, at 270 K/ps from 1,900 to 700 K, at no pressure. r²SCAN relaxed the cells to zero pressure, though a cube keeps a shear stress of about 1 GPa, and aged them: it put a vacancy (neutral, and +2) or a proton at each O, or a hydride beside each metal atom, relaxed, undid that and relaxed again, and kept any form that was over 0.04 eV lower with no O–O or metal–metal bond. A wider search can still find lower ones. A sputtered or ALD film isn't made so, and its structure may differ.", "known_errors": "At 30 sites of ten such defects in three compositions, r²SCAN's search was repeated with up to twice the starts and other random shakes. Of their 55 forms, 51 kept their energy within 0.05 eV. The other four differed by 0.3 to 0.5 eV (20 to 35% of r²SCAN's mean gap), two each way, so a search can miss a lower form. In cells four times as large, relaxed again in r²SCAN at the lower cutoff and with no new search, 55 formation energies moved by 0.13 eV, and 39 levels by 0.12 (root mean squares; both about 9% of that gap). Those of charged added O, of two holes and of two trapped electrons moved by up to 0.5. At the same structures, 16 r²SCAN levels differed in VASP by 0.04 eV, and 47 formation energies by 0.08 (root mean squares; 3 and 6% of that gap).", "lab_check": "No energy or level of this defect in an amorphous film was compared with a measurement, so those and their trends with composition are unchecked. In crystals, the enthalpies of making ZnCl₂, GaCl₃ and InCl₃ from their metals' oxides and Cl₂, with O₂ given off, were compared with measured ones, at 298 K and with r²SCAN's harmonic modes. HSE06's were 0.06 eV off for each Cl (a root mean square; 25% of these small enthalpies), within our bar of 0.2 eV, r²SCAN's 28%, DD-PBE0's 24% and HISS's 9%. HSE06's changes between metals were off by 12% of the measured changes, within our bar of 50%. None has dispersion, which would lower these open crystals, so errors may cancel there. HSE06's gap of amorphous InGaZnO₄ is 21% under measured ones, and DD-PBE0's and HISS's are 8 to 9% over.", "cell": {"atoms": "In24 Ga24 Zn24 O96", "side_Å": 13.05, "film's_density_g/cm³": 5.75}, "site": "cell 2, site 133, an O that was chosen at random, apart from its cell's others", "cell's_gap_eV": {"r²SCAN": 1.41, "HSE06": 2.52, "DD-PBE0": 3.5, "HISS": 3.42, "HSE06, relaxed": 2.54}, "calculated_static_permittivity_in_the_correction": 12.3, "charges": [{"charge": "−1", "starting_structures": "63", "it_is": "a chloride ion", "its_anions": [{"atom": "Cl", "its_metals_(and_how_many_O_each_has)": "Zn at 2.47 Å (3 O), Zn at 2.52 Å (4 O), Ga at 2.53 Å (4 O)", "Bader_charge_e": -0.69}], "from_the_chosen_site_Å": 2.76, "film's_change": {"furthest_move": "O by 2.76 Å", "move_over_0.5_Å": "12 O, 1 Zn and 2 In", "bonds_broken": "5 In–O, 1 Ga–O and 5 Zn–O", "bonds_made": "4 In–O and 4 Zn–O"}, "atoms_within_3.5_Å_xyz": "Cl 0.00 0.00 0.00; Zn 2.40 0.50 0.30; Zn 1.35 -1.43 1.58; Ga -1.04 1.95 -1.23; Ga -0.24 -0.92 -2.69; O -1.59 2.31 0.52; O -0.32 -2.48 1.47; O -1.11 0.69 -2.60; O 2.04 0.34 2.15; O 0.67 2.57 -1.42; O -0.62 -2.41 -1.72; In -1.91 -2.45 -0.09; O 2.70 -1.57 0.02; O -2.60 -0.27 1.80; O 1.59 -0.69 -2.78; Zn 0.62 1.34 3.08", "its_own_atoms'_wavenumbers_cm⁻¹": [266, 186, 159], "formation_energy_eV": {"r²SCAN": -0.58, "HSE06": -0.47, "DD-PBE0": -0.95, "HISS": -1.05, "HSE06, relaxed": -0.52}, "of_which_the_images'_correction_in_r²SCAN_eV": 0.09, "to_add_for_a_free_energy_eV": {"against": "1 bar of Cl₂"}}], "note_on_the_runs": "A run of rough relaxations has up to four, with the time of all and the steps of the longest.", "run_times": ["rough r²SCAN relaxations of a search, in our DFT code, 20 runs (168 to 169 atoms): 95 to 2,523 s each on 4 vCPUs (AMD EPYC, Intel Xeon).", "relaxations with a learned potential, and not DFT (169 atoms): 7 s on one shared H100.", "r²SCAN relaxation and single point, in our DFT code, 3 runs (168 to 169 atoms): 167 to 681 s each on 8 vCPUs (AMD EPYC, Intel Xeon).", "single points in HSE06, DD-PBE0, HISS, with the search for lower states, in our DFT code (169 atoms): 51 s on one H100.", "HSE06 relaxation and single point, in our DFT code (169 atoms): 24 s on one H100.", "r²SCAN force constants by finite differences, in our DFT code, 2 runs (168 to 169 atoms): 178 to 232 s each on 8 vCPUs (AMD EPYC).", "the molecule Cl₂ in each method, with its modes, in our DFT code (2 atoms): 148 s on 8 vCPUs (AMD EPYC).", "rough r²SCAN relaxations of a search, in our DFT code (168 atoms): 31 s on 8 vCPUs (AMD EPYC).", "single points in HSE06, DD-PBE0, HISS, with the search for lower states, in our DFT code (168 atoms): 40 s on one H200.", "HSE06 relaxation and single point, in our DFT code (168 atoms): 22 s on one H200.", "single points in r²SCAN, HSE06, DD-PBE0, HISS, with the search for lower states, in our DFT code (168 atoms): 123 s on one H200.", "single points in HSE06, with the search for lower states, in our DFT code (168 atoms): 35 s on one H200."]}